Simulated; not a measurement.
{"material": "amorphous Co₆₀P₂₀Zr₁₅B₅", "nominal_atomic_percent": {"B": 5.0, "Co": 60.0, "P": 20.0, "Zr": 15.0}, "how_its_cells_were_made": "The learned potential PET-OMat-S 1.0 cooled 4 melts of about 100 atoms (starting temperature 3300 to 3400 K) at 90 to 93 K/ps, with its pressure corrected to DFT's, to 45% of their starting temperature, and then to 300 K in a few ps. VASP, in r²SCAN at one k-point, with collinear spin from a ferromagnetic start, then relaxed each glass's atoms and volume at 0 K. So fast a quench leaves more disorder than a real glass has, and the composition may really crystallise or unmix.", "cell": "Number 1 of 4. One cell's values scatter about the glass's.", "atoms_in_the_cell": {"B": 5, "Co": 59, "P": 20, "Zr": 15}, "structure": {"method": "A learned potential's quench, relaxed in r²SCAN by VASP.", "cubic_cell_side_angstrom": 10.672, "positions_angstrom": {"B": [[0.62, 3.76, 3.75], [9.7, 7.05, 10.18], [4.52, 3.87, 4.78], [3.85, 0.69, 2.85], [2.09, 8.2, 4.46]], "Co": [[0.32, 7.08, 4.81], [3.2, 0.46, 0.86], [10.47, 1.29, 0.79], [6.48, 4.4, 4.82], [10.65, 1.56, 9.0], [3.62, 5.09, 1.65], [1.43, 2.53, 5.32], [2.73, 4.04, 3.81], [8.84, 6.0, 8.69], [4.07, 8.59, 9.57], [3.06, 3.65, 6.48], [5.52, 1.36, 1.91], [0.09, 0.96, 6.51], [7.63, 7.73, 2.82], [7.73, 2.71, 1.88], [2.55, 8.64, 0.78], [4.79, 1.94, 10.3], [10.11, 3.46, 2.23], [4.98, 10.39, 4.22], [2.6, 9.75, 3.14], [10.05, 6.39, 1.54], [1.53, 3.96, 1.37], [6.9, 5.2, 2.61], [0.78, 4.78, 5.44], [4.71, 5.7, 3.69], [3.96, 2.0, 4.38], [5.25, 3.57, 2.83], [2.65, 6.23, 5.0], [1.76, 8.13, 6.59], [4.82, 3.88, 8.5], [7.92, 6.33, 0.29], [0.14, 8.56, 0.14], [8.49, 8.64, 9.74], [3.27, 7.3, 2.83], [7.74, 3.32, 6.35], [7.02, 10.41, 6.01], [10.47, 7.75, 8.29], [9.82, 2.62, 4.72], [7.69, 5.8, 6.6], [6.31, 10.01, 9.99], [1.19, 5.67, 3.03], [3.84, 1.5, 7.93], [1.7, 6.39, 0.76], [3.88, 5.95, 9.1], [1.02, 8.0, 2.52], [5.0, 9.81, 7.57], [9.04, 0.15, 4.46], [5.44, 7.98, 3.91], [8.45, 3.76, 10.05], [3.5, 2.67, 1.7], [1.89, 7.55, 9.38], [9.09, 10.34, 7.85], [5.62, 6.77, 1.58], [5.36, 2.97, 6.35], [10.43, 10.14, 2.53], [3.9, 8.37, 5.43], [0.46, 9.48, 4.65], [0.23, 5.37, 9.87], [6.19, 7.96, 6.47]], "P": [[1.27, 10.3, 1.1], [9.39, 1.53, 2.8], [10.59, 3.23, 10.4], [3.7, 7.87, 7.59], [9.68, 8.12, 3.25], [7.17, 9.35, 7.98], [7.15, 4.33, 8.28], [6.97, 1.72, 0.13], [0.16, 9.5, 6.79], [4.24, 0.05, 9.52], [7.02, 8.25, 0.67], [7.03, 9.67, 3.88], [5.06, 0.86, 6.13], [9.79, 10.41, 9.99], [6.82, 6.53, 4.64], [3.9, 6.95, 0.37], [8.63, 1.34, 6.33], [9.95, 6.1, 6.63], [8.56, 4.67, 1.43], [1.73, 1.94, 7.54]], "Zr": [[1.66, 10.15, 8.93], [1.78, 5.74, 7.62], [2.55, 3.25, 9.72], [9.11, 5.18, 4.16], [4.88, 5.72, 6.43], [5.85, 4.27, 0.25], [8.66, 8.22, 5.81], [6.25, 7.08, 8.93], [2.59, 10.62, 5.74], [6.7, 1.59, 8.23], [9.96, 3.59, 7.52], [4.88, 9.33, 1.69], [8.1, 10.4, 1.53], [6.92, 1.85, 4.21], [1.49, 1.53, 3.04]]}}, "density": {"method": "The volume that VASP's r²SCAN gave after the learned potential's quench.", "known_error": "Against 31 measured amorphous metals it was 3% high on average, and its root-mean-square error in a change was 9%.", "g_per_cm3": 7.54}}